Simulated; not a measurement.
{"formula": "Ag6Cl5F", "space_group": "C2/m", "property": "relaxed structure and formation energy", "method": {"name": "r²SCAN", "program": "dft", "known_error": "On oxides and halides in our tests, it missed measured formation enthalpies by 0.07 eV per atom and volumes by 1% on average. Its competing phases and elements may have used any of our builds. Put on one zero, their energies agreed within 0.13 meV per atom in nine of ten, but about one magnetic run in fifty ended in another state."}, "notes": ["A learned potential took the relaxation's first steps, and DFT finished it. No distortion of lower symmetry was looked for, except any that an order of spins or orbitals brings, so the crystal may be unstable against one.", "The hull is built from a list of measured and predicted phases of these elements, in the same method. Most of those were relaxed by a learned potential and then loosely by DFT, which in a few left the potential's cell as it was.", "In our tests the cohesive energies of 22 transition metals missed by 0.4 eV per atom on average, and a compound carries its elements' errors in proportion.", "A label such as Ag1 counts that element's sites, in the structure's order.", "The formation energy is relative to fcc Ag, Cl₂ molecules and F₂ molecules.", "Our list of phases has no other structure of this formula, so none was compared.", "r²SCAN puts Cu's and Ag's filled d levels too high, so such a compound's gap is typically 1 to 2 eV too narrow, and can close."], "structure": {"cell": {"a": 6.676, "b": 11.513, "c": 6.659, "beta": 109.48}, "sites": [["Ag", "4i", 0.2713, 0, 0.7341], ["Ag", "8j", 0.2333, 0.3463, 0.7374], ["Cl", "2a", 0, 0, 0], ["Cl", "4g", 0, 0.3329, 0], ["Cl", "4h", 0, 0.1676, 0.5], ["F", "2d", 0, 0.5, 0.5]], "relaxed_in": "r²SCAN", "before_relaxation": {"source": "a calculated one from the Alexandria database", "space_group": "C2/m", "cell": {"a": 6.787, "b": 11.674, "c": 6.749, "beta": 109.53}, "sites": [["Ag", "4i", 0.2677, 0, 0.7338], ["Ag", "8j", 0.2359, 0.3449, 0.7406], ["Cl", "2a", 0, 0, 0], ["Cl", "4g", 0, 0.335, 0], ["Cl", "4h", 0, 0.1687, 0.5], ["F", "2d", 0, 0.5, 0.5]]}}, "values": {"formation_energy_eV_per_atom": -0.724, "energy_above_hull_meV_per_atom": 4, "cohesive_energy_eV_per_atom": 2.77, "band_gap_eV": 1.07, "gap_is_direct": false, "least_direct_gap_eV": 1.15, "density_g_per_cm3": 5.81, "volume_Å3_per_atom": 20.1, "magnetic_order": "none", "dimensions_of_bonding": 3, "is_polar": false, "nearest_neighbours_Å": {"Ag–F": 2.52, "Ag–Cl": 2.7}, "neighbours": {"Ag1": "1 F at 2.52 Å and 5 Cl (2 at 2.71, 2 at 2.75 and 1 at 2.92 Å) [AgFCl₅ octahedron, angles 85 to 94°]", "Ag2": "1 F at 2.53 Å and 5 Cl at 2.70 to 2.90 Å [AgFCl₅ octahedron, angles 85 to 95°]", "Cl1": "6 Ag (4 at 2.70 and 2 at 2.92 Å)", "Cl2": "6 Ag (4 at 2.71 and 2 at 2.90 Å)", "Cl3": "6 Ag (2 at 2.74 and 4 at 2.75 Å)", "F": "6 Ag (2 at 2.52 and 4 at 2.53 Å)"}, "shortest_distances_of_other_pairs_Å": {"Ag–Ag": 3.54}, "lowest_mixture_of_other_formulas": [{"formula": "AgCl", "space_group": "Fm-3m", "share_of_atoms": 0.833, "formation_energy_eV_per_atom": -0.642, "structure_is_from": "the Materials Project"}, {"formula": "AgF", "space_group": "P6_3/mmc", "share_of_atoms": 0.167, "formation_energy_eV_per_atom": -1.159, "structure_is_from": "our own calculations"}], "energy_above_that_mixture_meV_per_atom": 4}, "notes_on_the_results": {"notes": ["Through its 5 Cl and 1 F, each Ag shares edges with 12 Ag, and corners with 6 Ag (Ag–F/Cl–Ag 173 to 180°).", "The AgF in the mixture lies 20 meV per atom below a measured form, which is in space group Fm-3m (COD 9008598).", "The relaxed crystal is itself among the listed phases, one from Alexandria.", "No lower state came from starting with parallel or opposed spins.", "The band gap is indirect, from a point near k = (0.44, 0, −0.62) to Γ. The least direct gap lies at Γ. Here k is in the reciprocal axes of the conventional cell."]}, "run_times": {"relaxation_and_ground_state": ["The learned potential PET-MAD, first guess at the structure, which DFT may not use (12 atoms): 11 s on 4 vCPUs (Intel Xeon).", "r²SCAN single point, 3 runs (12 atoms): from 9 s (3×3×3 k-mesh, light settings) to 21 s (3×3×3 k-mesh, spin-polarised, light settings) on 4 vCPUs (Intel Xeon), summing to 50 s.", "r²SCAN relaxation (12 atoms, 36 k-points, 5 steps): 20 s on 4 vCPUs (Intel Xeon).", "r²SCAN relaxation (12 atoms, 180 k-points, 2 steps): 12 s on 16 vCPUs (Intel Xeon).", "r²SCAN single point with band energies (12 atoms, 36 k-points, bands at 98 k-points): 18 s on 16 vCPUs (Intel Xeon).", "r²SCAN single point with band energies, 2 runs (12 atoms, 36 k-points): 17 s (bands at 11 k-points) and 20 s (bands at 50 k-points) on 4 vCPUs (Intel Xeon).", "Together these used 16 vCPU-minutes."]}}